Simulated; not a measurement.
{"formula": "LaNbSn3", "space_group": "P6_3/mmc", "property": "optical response and colour of a metal", "method": {"name": "r²SCAN", "program": "dft", "known_error": "In our tests on 21 metals, its reflectance near 633 nm missed the measured one by 4 percentage points in the median, but by 19 to 28 in copper, TiN and AuAl₂, and in an earlier test by 38 in VN."}, "notes": ["The spectrum is that of independent particles, without local fields or spin–orbit coupling. The free electrons' damping isn't calculated, but taken as 0.1 eV. The transitions between bands are smeared by 0.1 eV, and their lifetimes, which would smooth peaks and dips, are left out.", "A reflectance is a flat surface's at normal incidence, and the colour is that of its mirror reflection in daylight. They and ε are means over polarisations. The film is free-standing and has that mean ε, and the sunlight is AM1.5G. The sphere is far smaller than the wavelength, and a value for a range is a mean over photon energy. The dip is the lowest clear local minimum from 390 to 750 nm, and its place is only rough.", "r²SCAN misplaces the f levels of La, so the transitions from or to them are unreliable.", "The lowest plasmon is taken as the first energy at which ε₁ rises through zero with an ε₂ under 2, or under 5 if that zero is sharp. The strongest peak of energy loss can lie far higher. Over 8 eV ε₁ often grazes zero, so the plasmon can be many eV wide, and another zero could have counted. Its energy hasn't been tested against measurement."], "values": {"unscreened_plasma_energy_of_free_electrons_eV": 2.56, "least_unscreened_plasma_energy_over_polarisations_eV": 2.38, "polarisation_of_plasmon_and_onset": "along c", "lowest_plasmon_eV": 14.69, "interband_onset_eV": null, "reflectance_percent": {"450 nm": 59, "550 nm": 56, "633 nm": 52, "650 nm": 53}, "permittivity_at_633_nm": {"ε1": 9.0, "ε2": 24}, "dip_in_reflectance": {"wavelength_nm": 620, "reflectance_percent": 52}, "interband_ε2": {"0.5 eV": 21, "0.75 eV": 22, "1 eV": 30, "1.25 eV": 22, "1.5 eV": 30, "2 eV": 24, "3 eV": 18, "5 eV": 10}, "colour_CIELAB": {"L*": 79, "a*": -2, "b*": -4, "C*": 4}, "sunlight_absorbed_by_an_opaque_piece_percent": 45, "daylight_through_a_10_nm_film_percent": 16, "width_of_hyperbolic_range_eV": 0.0, "absorption_of_a_small_sphere_in_water_um2_per_um3": {"400 to 700 nm": 10, "700 to 1350 nm": 3.4}, "mean_interband_ε2_from_800_to_2500_nm": 25}, "structure": {"cell": {"a": 7.021, "c": 6.086}, "sites": [["La", "2c", "1/3", "2/3", 0.25], ["Nb", "2a", 0, 0, 0], ["Sn", "6h", 0.8054, 0.6108, 0.25]], "relaxed_in": "r²SCAN", "starting_structure": "a calculated one from the Alexandria database"}, "ground_state": {"method": "r²SCAN", "program": "dft", "energy_above_hull_meV_per_atom": 62, "magnetic_order": "none"}, "notes_on_the_results": {"notes": ["The free electrons' plasma energy is 2.56 eV (2.4 across c and 2.9 along c). The plasmon is given for light polarised along c, where the crystal conducts best. That polarisation's ε₁ first rises through zero at 0.47 eV, but with an ε₂ of 25 that is too damped to count as a plasmon. The lowest zero that is sharp, or has little loss, is the plasmon at 14.69 eV.", "Up to 8 eV, the mean ε₂ of the transitions between bands has local peaks of 30 at 1.0 eV, 34 at 1.6 eV and 29 at 2.3 eV. For light polarised along c, the ε₂ of the transitions between bands is already over 1 at 0.3 eV, the lowest energy that is looked at, so no onset is given. A clear window, in which it stays under 1 just above the plasmon, is looked for only where the plasmon lies under 5 eV.", "At 633 nm, depending on the polarisation, it reflects 50% across c and 56% along c, a contrast of 6 points.", "The absorption of a small sphere of it in water has no strong, clear peak between 0.5 and 5 eV, but rises to 53 μm² per μm³ by 5 eV. The sphere's plasmon needs ε₁ near −3.5 and a small ε₂.", "From 2.30 eV to 2.66 eV, ε₁ is negative for one polarisation and positive for another. But to count as hyperbolic it has to be larger in size than ε₂ in both, and no such range is 0.05 eV wide. Within that stretch it comes nearest at 2.48 eV, where ε is 4.2 + 28i across c and −3.8 + 26i along c."]}, "run_times": {"this_property": ["r²SCAN single point with independent-particle optics (10 atoms, 252 k-points, 173 bands, k·p interpolation between the k-points): 59 s on 4 vCPUs (AMD EPYC)."]}}